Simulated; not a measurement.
{"material": "amorphous Si₅₂Al₃₀Y₁₈ oxide", "nominal_atomic_percent": {"Al": 10.87, "O": 63.77, "Si": 18.84, "Y": 6.52}, "how_its_cells_were_made": "The learned potential PET-MAD-S 1.6 cooled 6 melts of about 101 atoms (starting temperature 3800 to 4300 K) at 84 to 95 K/ps, with its pressure corrected to DFT's, to 45% of their starting temperature, and then to 300 K in a few ps. VASP, in r²SCAN+rVV10 without spin, then relaxed each glass's atoms and volume at 0 K. Springs kept the hot anions from pairing. So fast a quench leaves more disorder than a real glass has, and the composition may really crystallise or unmix.", "cell": "Number 5 of 6. One cell's values scatter about the glass's.", "atoms_in_the_cell": {"Al": 11, "O": 65, "Si": 19, "Y": 7}, "structure": {"method": "A learned potential's quench, last relaxed in r²SCAN+rVV10 by our DFT code.", "cubic_cell_side_angstrom": 10.965, "positions_angstrom": {"Al": [[6.46, 4.15, 10.06], [0.39, 6.7, 1.12], [4.09, 10.71, 10.84], [3.42, 6.48, 1.03], [8.35, 6.91, 10.33], [10.13, 7.46, 3.95], [10.79, 6.45, 6.42], [7.08, 1.08, 8.55], [8.03, 10.34, 6.55], [9.9, 8.66, 8.31], [1.87, 7.4, 3.96]], "O": [[2.31, 9.02, 4.84], [6.68, 6.95, 4.29], [8.32, 7.78, 8.75], [5.59, 8.72, 1.96], [9.59, 9.13, 3.95], [7.86, 5.22, 10.34], [7.43, 4.69, 5.21], [0.3, 4.89, 1.49], [5.03, 3.49, 3.24], [8.81, 6.72, 2.87], [2.99, 0.98, 7.35], [3.34, 6.65, 8.16], [7.2, 7.79, 0.33], [7.2, 2.24, 5.04], [3.36, 10.13, 1.38], [9.5, 9.45, 6.81], [6.99, 9.98, 7.98], [0.83, 3.13, 10.72], [2.77, 4.89, 0.57], [5.46, 5.9, 6.63], [10.95, 7.3, 8.0], [9.8, 6.76, 0.29], [8.39, 1.0, 7.29], [4.35, 7.59, 10.93], [8.64, 10.26, 1.12], [8.0, 0.37, 9.92], [4.59, 1.52, 5.18], [2.14, 0.96, 3.84], [4.4, 10.13, 6.38], [8.67, 2.57, 1.44], [9.25, 3.42, 3.79], [8.73, 0.85, 3.55], [9.3, 6.29, 5.14], [10.94, 1.77, 2.67], [3.22, 3.97, 6.02], [6.86, 2.53, 9.55], [5.3, 4.94, 9.06], [6.15, 3.71, 0.81], [4.62, 1.26, 0.55], [7.22, 4.95, 2.77], [3.16, 7.72, 2.59], [0.5, 7.35, 2.75], [10.76, 1.02, 6.21], [7.16, 10.49, 5.04], [4.87, 5.82, 1.87], [0.76, 5.04, 6.43], [1.34, 9.79, 7.68], [9.27, 3.25, 6.47], [6.99, 8.03, 6.49], [1.12, 3.41, 4.46], [10.3, 2.29, 8.64], [10.36, 0.91, 10.9], [10.05, 9.53, 9.8], [5.73, 7.54, 8.69], [0.43, 7.62, 5.24], [6.29, 0.83, 2.82], [5.63, 1.27, 7.55], [2.31, 5.79, 4.37], [1.48, 1.01, 9.37], [1.77, 7.22, 0.21], [4.52, 7.85, 5.29], [5.65, 9.88, 10.62], [4.35, 9.97, 3.72], [3.16, 10.12, 9.43], [2.16, 2.88, 2.09]], "Si": [[8.38, 3.39, 5.16], [4.03, 9.07, 2.38], [3.86, 9.31, 5.13], [5.7, 8.4, 0.3], [5.7, 4.52, 2.17], [4.43, 0.79, 6.61], [4.85, 6.2, 8.2], [9.82, 1.87, 7.15], [7.2, 0.86, 4.14], [6.93, 8.38, 8.07], [9.29, 10.68, 10.66], [9.4, 2.1, 2.79], [1.33, 2.25, 3.4], [0.25, 1.86, 9.92], [1.56, 3.95, 0.96], [2.21, 0.0, 8.38], [7.93, 5.9, 4.09], [5.9, 7.17, 5.68], [1.88, 4.58, 5.36]], "Y": [[8.94, 4.8, 1.3], [4.05, 1.33, 2.79], [0.32, 10.01, 5.48], [6.81, 1.41, 0.61], [5.15, 3.64, 5.44], [7.92, 8.97, 2.61], [2.06, 7.96, 9.14]]}}, "density": {"method": "The volume that VASP's r²SCAN+rVV10 gave after the learned potential's quench.", "known_error": "It was 4% from the measured density (root mean square) in 45 oxide glasses and dense films.", "g_per_cm3": 3.14}, "thermal_conductivity": {"method": "Calculated by the harmonic theory of Allen and Feldman, in r²SCAN+rVV10 without spin, by our plane-wave PAW DFT code. That relaxed the cell's atoms again at its volume, to 0.003 eV/Å, and found its force constants by perturbation theory, at 500 eV and Γ. They were interpolated to 4×4×4 wavevectors, with the long-ranged forces of the Born charges. A mode's diffusivity sums its couplings to the others by the heat flux, and we gave that sum's delta function a Gaussian's standard deviation of 1.4 meV, which is four spacings of the lower half of the modes. The modes have Bose–Einstein statistics, and the structure is frozen at every temperature. Anharmonicity, the long free paths of sound waves, any electrons' heat and a film's interfaces are left out.", "known_error": "It usually reads low, and it failed its check on films. For about 55 bulk oxide glasses at room temperature, it gave a median 0.8 of the measured value, and 0.65 to 1.1 for eight in ten. About a quarter of those were measured as diffusivities, which we multiplied by our own heat capacities. For 19 oxide and nitride films the median was 0.8 too, but that range was 0.5 to 1.6, and it predicted the changes between one laboratory's films no better than assuming none. In–Zn and In–Ga–Zn oxides read 0.45 to 0.75, and no oxide of Hf or Zr could be checked. Other temperatures are nearly unchecked, and the cold values can be much lower still, as Si₃N₄'s was at 100 K.", "at_300_k_w_per_m_k": 0.842, "along_x_y_and_z_at_300_k_w_per_m_k": [0.885, 0.759, 0.881], "by_temperature_w_per_m_k": {"100 K": 0.403, "150 K": 0.57, "200 K": 0.69, "250 K": 0.777, "300 K": 0.842, "400 K": 0.928, "500 K": 0.98, "600 K": 1.01}}, "dielectric_response": {"method": "Perturbation theory in r²SCAN+rVV10 by our DFT code, on a shifted 2×2×2 mesh, with the ions' part from the harmonic modes at Γ. One soft mode can dominate that part in a cell.", "known_error": "These weren't themselves checked against measurements. In 356 oxide cells both constants were a median 2% above those of a method in VASP, whose static constant erred by about 25% against measured oxides. That one was 1.6 to 1.8 times too high for five of nine films with much La or Zr, and only 0.4 to 0.6 of the four highest measured constants, those of Nb₂O₅, SrTa₂O₆, LaLuO₃ and a bismuth borate.", "electronic_dielectric_constant": 2.68, "static_dielectric_constant": 7.73, "mean_born_charges_e": {"Al": 2.72, "O": -1.79, "Si": 3.21, "Y": 3.59}}, "run_times": ["r²SCAN+rVV10 relaxation, perturbation theory with a field and Allen–Feldman sums in our DFT code (102 atoms): 410 s on 16 vCPUs (AMD EPYC)."]}